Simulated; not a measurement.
{"formula": "TiP2O7", "space_group": "Pa-3", "property": "large polarons", "method": {"name": "r²SCAN, by Fröhlich's model and Feynman's solution of it, from the band masses, the Born charges and the vibrations at Γ", "program": "dft", "known_error": "In our tests on six simple semiconductors and halides, the electrons' coupling lay within 20% of the value that follows from measurements in five (listed by Devreese, arXiv:cond-mat/0004497) and was half of it in CuCl (whose measured phonon we took from memory), and holes, edges of d or f bands and compounds of Pb, Bi or Po weren't tested."}, "notes": ["Masses are in electron masses, at the polar phonons' energy from each band edge, and α is the Fröhlich coupling. The model leaves out short-range forces, which can trap a carrier whatever its α.", "Here k is in the reciprocal vectors of the cell that is given.", "The remaining notes are on the crystal's structure and ground state.", "A real form can lie above another if it is made at high pressure or temperature. DFT can also misrank two forms, as r²SCAN puts rutile above anatase, and hcp Co above bcc.", "In a wide-gap oxide of Ti, V, Nb, Ta, Mo or W, the gap in r²SCAN is typically 0 to 15% below the measured edge of absorption, by our tests."], "caution": "Some of these results are doubtful; see the notes after them.", "structure": {"cell": {"a": 8.142}, "sites": [["Ti", "4a", 0, 0, 0], ["P", "8c", 0.3883, 0.3883, 0.3883], ["O", "4b", 0.5, 0.5, 0.5], ["O", "24d", 0.0583, 0.7129, 0.4147]], "relaxed_in": "r²SCAN", "starting_structure": "a calculated one from the Materials Project"}, "values": {"electron_frohlich_coupling": 3.62, "electron_polaron_binding_meV": 339, "electron_polaron_mass_m_e": 4.6, "hole_frohlich_coupling": null, "hole_polaron_binding_meV": null, "hole_polaron_mass_m_e": null, "mean_longitudinal_polar_phonon_meV": 89}, "ground_state": {"method": "r²SCAN", "program": "dft", "energy_above_hull_meV_per_atom": 26, "magnetic_order": "none"}, "notes_on_the_results": {"notes": ["ε∞ is 3.43 and ε₀ is 13.7, and 1/ε∞ − 1/ε₀, as a mean over directions, is 0.219. The longitudinal polar modes that screen most lie between 58 and 159 meV.", "Electrons, at Γ: the conductivity mass is 2.0, and α uses ⟨√m⟩² = 1.6, over 3 bands. Summed over the polar modes, α is 3.62, and with a mean phonon of 89 meV the length √(ħ/2mω) is 5.1 Å. The polaron is bound by 339 meV, and its mass is 4.6. The bands' mixing, which is left out, would make the polaron heavier. So heavy a carrier, with so short a length, may really be a small polaron, which this model doesn't describe.", "Holes, at a point near k = (0.33, 0, 0.2): the conductivity mass is 13, and α uses ⟨√m⟩² = 13, over 2 bands. Summed over the polar modes, α is 10.23, and with a mean phonon of 89 meV the length √(ħ/2mω) is 1.8 Å. The polaron is bound by 1240 meV, and its mass is 2100. With the band's anisotropy, the coupling adds to the polaron's mass, to first order, as α = 11.87 would in a round band. The bands' mixing, which is left out, would make the polaron heavier. By direction and band, the masses run from about 4.6 to 150 or more, so one mass stands for them only roughly. The polaron's binding and mass are unsure, since so strongly coupled a carrier may well trap itself and hop, which a large polaron's model doesn't describe. None of these numbers for the holes counts as a value, since in some directions their band turns back short of the energy at which its mass is fitted, so that the fitted masses jump from one direction to the next.", "Each band within 0.12 eV of an edge is calculated out to 0.4 Å⁻¹ from it, and interpolated smoothly between the calculated directions. The conductivity mass is from the carriers' mean squared speed in those bands, by Boltzmann's weights. Their kT is set to two fifths of the phonons' energy, so that a parabolic band's current would be carried at that energy.", "For the coupling and the range of masses, a band is taken as a parabola in each direction, which understates α and the polaron's mass where it flattens further out. Where it doesn't reach the phonons' energy, the parabola is fitted where it comes nearest to that, and is rough. In the coupling, a split-off band counts by its Boltzmann factor at 300 K, or is left out if it's over 0.04 eV away and flat in some direction. A polaron's mass is the conductivity mass times the factor that Feynman's whole solution gives for the ellipsoid that best fits its band.", "The lowest vibration at Γ, at 8 cm⁻¹, is too near zero to tell whether the crystal would distort.", "The remaining notes are on the crystal's structure and ground state.", "The crystal lies 26 meV per atom above another structure of this formula, one built by analogy with a form of TiAs₂O₇, in space group P2_1/c."]}, "run_times": {"this_property": ["r²SCAN DFPT Γ-point phonons, permittivity and Born charges with their ground state (40 atoms, 3×3×3 k-mesh, further k-points of its own for the field's response): 97 s on 16 vCPUs (AMD EPYC).", "r²SCAN single point with band energies, 2 runs (40 atoms, 3×3×3 k-mesh): 14 s (bands at 56 k-points) and 43 s (bands at 197 k-points) on 16 vCPUs (AMD EPYC).", "r²SCAN single point with band energies (40 atoms, 3×3×3 k-mesh, bands at 1 k-point): 17 s on 4 vCPUs (AMD EPYC).", "Together these used 42 vCPU-minutes."]}}